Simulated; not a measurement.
{"formula": "Y2AgAu", "space_group": "P4/mmm", "property": "orbital make-up of the electronic states", "method": {"name": "r²SCAN, with Löwdin's projections of the states", "program": "our DFT code", "known_error": "In our tests on 61 crystals, our DFT code and VASP agreed within 0.05 eV on a centre and 1 point on a share nine times in ten, but another choice of orbitals often changes a share by 10 to 60% of itself, and typically moves a centre by 0.1 eV, or by 0.3 for an early metal's d and 0.7 for a metal's p."}, "notes": ["Our DFT code projects the states on free atoms' orbitals, made orthogonal by Löwdin's method, and our own script averages over energy, so counts and shares are approximate.", "A shell's centre is the mean energy of the middle 80% of its filled states, over all its element's atoms, and its marks are the means around their 10% and 90% points. Its count includes its share of the bonds, so a formally empty shell has one too.", "Energies are from the Fermi level, and states are counted down to −12 eV, or −17 for Y 4d. A shell may have gaps between its marks, so its centre is a mean and needn't be a level. Weight in a distant band can pull a mark far out, and the centre too.", "Densities of states are of both spins, and are converged to about 5%, except beside narrow peaks and in dips. Those at the Fermi level are averaged over about 0.1 eV, so beside a steep edge they take in its tail.", "The rest of the states lies in shells that aren't named, such as most elements' outer s, or in no orbital, as between the atoms. Most metals' empty p shells aren't projected on, so their neighbours' counts and shares take in part of that weight.", "The d shell of Y is wide enough to take in part of the neighbours' states, so its weight in the filled states and at the Fermi level can be too high.", "These states are calculated without spin–orbit coupling, which would split Au 5d."], "structure": {"cell": {"a": 5.091, "c": 3.603}, "sites": [["Y", "2e", 0, 0.5, 0.5], ["Ag", "1a", 0, 0, 0], ["Au", "1c", 0.5, 0.5, 0]], "relaxed_in": "r²SCAN", "starting_structure": "a calculated one from the Alexandria database"}, "values": {"filled_shells": {"Y 4d": {"electrons_per_atom": 2.1, "centre_eV": -2.23, "lower_mark_eV": -5.5, "upper_mark_eV": -0.3}, "Ag 4d": {"electrons_per_atom": 9.7, "centre_eV": -5.3, "lower_mark_eV": -5.7, "upper_mark_eV": -4.6}, "Au 5d": {"electrons_per_atom": 9.6, "centre_eV": -4.96, "lower_mark_eV": -5.5, "upper_mark_eV": -4.2}}, "states_at_the_fermi_level_per_eV_per_atom": 0.56, "mean_states_per_eV_per_atom_in_ranges_from_the_fermi_level": {"−1.5 to 0 eV": 0.58, "−0.3 to 0 eV": 0.6, "0 to 0.3 eV": 0.52, "0 to 1.5 eV": 0.77}, "shares_at_the_fermi_level_percent": {"Y 4d": 66, "Au 5d": 3, "Ag 4d": 3, "the rest": 29}, "states_at_the_fermi_level_per_eV_per_atom_of_its_element": {"Y 4d": 0.74, "Ag 4d": 0.061, "Au 5d": 0.071}}, "ground_state": {"method": "r²SCAN", "program": "our DFT code", "energy_above_hull_meV_per_atom": 12, "magnetic_order": "none"}, "notes_on_the_results": {"notes": ["Within 1.5 eV of the Fermi level the density of states, per eV and atom and averaged over about 0.1 eV, is highest (1.88) at +0.85 eV. It stays above half of that from +0.58 to +0.97 eV. Within 1.5 eV of the Fermi level it is lowest (0.11) at +1.15 eV."]}, "run_times": {"this_property": ["Our DFT code, r²SCAN single point with density of states (4 atoms, 490 k-points, 3,042-point k-mesh for the density of states): 36 s on 4 vCPUs (Intel Xeon)."]}}